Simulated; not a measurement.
{"formula": "YPSe2S2", "space_group": "P-1", "property": "orbital make-up of the electronic states", "method": {"name": "r²SCAN+rVV10, with Löwdin's projections of the states", "program": "our DFT code", "known_error": "In our tests on 61 crystals, our DFT code and VASP agreed within 0.05 eV on a centre and 1 point on a share nine times in ten, but another choice of orbitals often changes a share by 10 to 60% of itself, and typically moves a centre by 0.1 eV, or by 0.3 for an early metal's d and 0.7 for a metal's p."}, "notes": ["Our DFT code projects the states on free atoms' orbitals, made orthogonal by Löwdin's method, and our own script averages over energy, so counts and shares are approximate.", "A shell's centre is the mean energy of the middle 80% of its filled states, over all its element's atoms, and its marks are the means around their 10% and 90% points. Its count includes its share of the bonds, so a formally empty shell has one too.", "Energies are from the valence-band top, and states are counted down to −17 eV. A shell may have gaps between its marks, so its centre is a mean and needn't be a level. Weight in a distant band can pull a mark far out, and the centre too.", "The shares of the highest filled and the lowest empty state are means over any states that are degenerate with them. Those within 0.3 eV can differ, since a flatter band nearby can outweigh that state.", "The rest of the states lies in shells that aren't named, such as most elements' outer s, or in no orbital, as between the atoms. Most metals' empty p shells aren't projected on, so their neighbours' counts and shares take in part of that weight.", "The d shell of Y is wide enough to take in part of the neighbours' states, so its weight in the filled states can be too high.", "These states are calculated without spin–orbit coupling, which would split Se 4p.", "The remaining notes are on the crystal's structure and ground state.", "The gap in r²SCAN+rVV10 is typically 20 to 30% too narrow, by our tests."], "values": {"filled_shells": {"Y 4d": {"electrons_per_atom": 1.7, "centre_eV": null, "lower_mark_eV": null, "upper_mark_eV": -0.7}, "P 3p": {"electrons_per_atom": 2.9, "centre_eV": null, "lower_mark_eV": null, "upper_mark_eV": -4.0}, "Se 4p": {"electrons_per_atom": 4.5, "centre_eV": -2.04, "lower_mark_eV": -5.3, "upper_mark_eV": -0.5}, "S 3p": {"electrons_per_atom": 4.5, "centre_eV": -2.41, "lower_mark_eV": -5.6, "upper_mark_eV": -0.6}}, "shares_within_0.3_eV_of_the_valence_band_top_percent": {"Se 4p": 55, "S 3p": 38, "Y 4d": 4, "P 3p": 1, "the rest": 3}, "shares_within_0.3_eV_of_the_conduction_band_bottom_percent": {"Y 4d": 38, "Se 4p": 17, "S 3p": 14, "P 3p": 2, "the rest": 29}, "shares_of_the_highest_filled_state_percent": {"Se 4p": 58, "S 3p": 34, "Y 4d": 4, "P 3p": 1, "the rest": 3}, "shares_of_the_lowest_empty_state_percent": {"Y 4d": 38, "Se 4p": 15, "S 3p": 15, "P 3p": 1, "the rest": 31}}, "structure": {"cell": {"a": 6.524, "b": 6.733, "c": 6.853, "alpha": 86.01, "beta": 87.14, "gamma": 84.84}, "sites": [["Y", "2i", 0.2068, 0.2064, 0.0664], ["P", "2i", 0.3038, 0.7627, 0.795], ["Se", "2i", 0.1081, 0.5202, 0.7451], ["Se", "2i", 0.3777, 0.764, 0.1093], ["S", "2i", 0.1016, 0.0125, 0.7414], ["S", "2i", 0.4393, 0.2474, 0.3778]], "relaxed_in": "r²SCAN+rVV10", "starting_structure": "a calculated one from the Open Quantum Materials Database"}, "ground_state": {"method": "r²SCAN+rVV10", "program": "our DFT code", "energy_above_hull_meV_per_atom": 4, "magnetic_order": "none"}, "notes_on_the_results": {"notes": ["Part of Y 4d lies far down, among the s bands, which pull its lower mark down to −11.6 eV, and can pull its centre too, which comes out at −3.14 eV, so neither is given as a value.", "Part of P 3p lies far down, among the s bands, which pull its lower mark down to −12.9 eV, and can pull its centre too, which comes out at −7.07 eV, so neither is given as a value."]}, "run_times": {"this_property": ["Our DFT code, r²SCAN+rVV10 single point with density of states (12 atoms, 4×4×4 k-mesh, 648-point k-mesh for the density of states): 45 s on 16 vCPUs (AMD EPYC)."]}}